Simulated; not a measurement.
{"formula": "RbBaPuCl6", "space_group": "P-31c", "property": "magnetic ground state among collinear orders", "method": {"name": "r²SCAN+rVV10", "program": "dft", "known_error": "On compounds of Ce, Yb and the actinides in our tests, it told rightly whether a magnet has a net moment or is an antiferromagnet in 29 of 41, and gave moments to 30 of 43 that have no magnetic order."}, "notes": ["The moments are spins alone, and a site's is that within a sphere whose radius is about 0.4 of its atom's shortest bond.", "The values with spin–orbit coupling rest on a further run, with no atom moved and the spins started along c. All the others leave it out. A small change in an actinide's spin doesn't show that the coupling matters little.", "A partly filled 5f shell has several states in r²SCAN, and a calculation can end in one that is up to 0.1 eV per atom above the lowest, with another gap and another ranking of the magnetic orders.", "The moments on plutonium are the spins alone, without the orbital moment, which opposes the spin and is usually as large or larger. The real moments on plutonium, and their order, may be quite different, or they may vanish. With five 5f electrons plutonium's real moment is about 1 μB at most, and with six it is zero, so a larger spin here doesn't mean a larger real moment.", "r²SCAN puts the filled 5f levels of plutonium too high and the empty ones too low, so the real gap may be much wider than r²SCAN's, as it was by 1.5 to 2 eV in our tests of three dioxides.", "With spin–orbit coupling a gap in r²SCAN+rVV10 is usually too narrow, so it needn't be nearer the real one than the gap without."], "caution": "Some of these results are doubtful; see the notes after them.", "structure": {"cell": {"a": 7.776, "c": 12.239}, "sites": [["Rb", "2b", 0, 0, 0], ["Ba", "2c", "1/3", "2/3", 0.25], ["Pu", "2d", "2/3", "1/3", 0.25], ["Cl", "12i", 0.0326, 0.3804, 0.6284]], "relaxed_in": "r²SCAN+rVV10", "starting_structure": "a calculated one from the Alexandria database"}, "values": {"magnetic_order": "ferromagnetic", "kind_of_order_is_decided_in_this_method": false, "net_moment_μB_per_formula_unit": 5.0, "magnetisation_T": 0.18, "site_moments_μB": {"Pu": 4.71}, "with_spin_orbit": {"sizes_of_spin_moments_μB": {"Pu": 4.55}, "net_spin_moment_μB_per_formula_unit": 4.86}, "without_it_on_the_same_k_points": {"sizes_of_spin_moments_μB": {"Pu": 4.71}, "net_spin_moment_μB_per_formula_unit": 5.0}, "list_of_orders_from_another_structure_or_filling": [{"order": "spins opposed in none of the Pu–Pu pairs at 7.58 Å and all at 7.59 Å", "energy_meV_per_magnetic_atom": 0.0}, {"order": "parallel spins", "energy_meV_per_magnetic_atom": 0}, {"order": "spins opposed in all of the Pu–Pu pairs at 7.58 Å and none at 7.59 Å", "energy_meV_per_magnetic_atom": 0.0}, {"order": "spins opposed in none of the Pu–Pu pairs at 7.58 Å and half at 7.59 Å", "energy_meV_per_magnetic_atom": 0.1}]}, "ground_state": {"method": "r²SCAN+rVV10", "program": "dft", "energy_above_hull_meV_per_atom": 101}, "notes_on_the_results": {"notes": ["By their coarse meshes of k-points, the list's energies can be several meV off.", "The runs in the list of orders had another structure, spin state or filling of the orbitals than the ground state, so their energies don't measure the coupling of its spins.", "The magnetic order is undecided, since the lowest states are too close to rank with confidence. One of them has opposed spins and no net moment, and the values are for another. The spins lie 7.6 Å or more apart and hardly couple, so they would be paramagnetic at all but the lowest temperatures.", "This is the lowest state found from 18 collinear starts. The list's distances and energies, per Pu, are from rougher runs with fewer k-points, on one structure close to the final one. With the two compared states relaxed and with the full k-points, the best other state (spins opposed in half of the pairs at 7.58 Å and all at 7.59 Å) lies within 0.1 meV per Pu of it. The list leaves out further states, from +0.1 up.", "Parallel spins gain 282 meV per Pu on leaving the crystal's symmetry, under which the electrons share a degenerate level's orbitals equally. That comes from filling some of those orbitals rather than others, together with the distortion, and mostly from the filling if the atoms hardly move.", "Spin–orbit coupling, which the search of orders leaves out, splits an f shell's levels by itself, so the real crystal may gain nothing by distorting.", "A distortion to a lower symmetry strains the crystal by up to 0.4% and shifts atoms by up to 0.02 Å, which is averaged out in the structure that is given."]}}